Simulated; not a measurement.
{"formula": "YPd6Ga4", "space_group": "P-6m2", "property": "plasma frequency and Fermi velocity", "method": {"name": "r²SCAN", "program": "The DFT code and BoltzTraP2 26.3.1", "known_error": "In our tests on 28 metals, its plasma frequencies missed the measured ones by 13% in the median and were mostly too high, most of all in the magnets Fe and FeSn, at 1.7 and 2.6 times the measured."}, "notes": ["BoltzTraP2 interpolated the bands from 666 irreducible k-points. The sums over the Fermi surface are at 300 K, without spin–orbit coupling. The plasma frequency is Drude's, unscreened. All electrons are taken to have one mean free path λ, which isn't calculated. Correlations that make electrons heavier are left out."], "values": {"plasma_frequency_eV": 4.12, "rms_fermi_velocity_1e5_m_per_s": 4.58, "resistivity_times_mean_free_path_1e-16_ohm_m2": 14.8, "lowest_plasma_frequency_eV": 3.96, "highest_plasma_frequency_eV": 4.42, "resistivity_times_mean_free_path_along_best_axis_1e-16_ohm_m2": 13.4, "resistivity_times_mean_free_path_along_worst_axis_1e-16_ohm_m2": 15.6}, "structure": {"cell": {"a": 7.288, "c": 3.875}, "sites": [["Y", "1a", 0, 0, 0], ["Pd", "3j", 0.5334, 0.4666, 0], ["Pd", "3k", 0.1979, 0.8021, 0.5], ["Ga", "1c", "1/3", "2/3", 0], ["Ga", "3k", 0.801, 0.199, 0.5]], "relaxed_in": "r²SCAN", "starting_structure": "a calculated one from the Alexandria database"}, "ground_state": {"method": "r²SCAN", "program": "dft", "energy_above_hull_meV_per_atom": 0, "magnetic_order": "none"}, "notes_on_the_results": {"notes": ["The plasma frequency is 3.96 eV in the ab plane and 4.42 along c, with a root mean square of 4.12. On their own k-mesh, these sums have 0.50 states per eV and atom at the Fermi level.", "The resistivity times λ is 15.6 × 10⁻¹⁶ Ω m² in the ab plane and 13.4 along c, with a harmonic mean of 14.8."]}, "run_times": {"this_property": ["r²SCAN single point with band energies (11 atoms, 360 k-points, bands at 56 k-points): 28 s on 4 vCPUs (AMD EPYC).", "r²SCAN single point with band energies, 6 runs (11 atoms, 360 k-points): from 17 s (bands at 108 k-points) to 53 s (bands at 666 k-points) on 16 vCPUs (AMD EPYC), summing to 3.2 min.", "BoltzTraP2, band interpolation and Boltzmann transport, 4 runs (11 atoms, 5 bands): from 5 s (56 irreducible k-points) to 8 s (666 irreducible k-points) on 4 vCPUs (Intel Xeon), summing to 24 s.", "Together these used 54 vCPU-minutes."]}}